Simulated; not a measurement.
{"formula": "EuAuAl6", "space_group": "P4/mmm", "property": "orbital make-up of the electronic states", "method": {"name": "r²SCAN, with Löwdin's projections of the states", "program": "our DFT code", "known_error": "In our tests on 61 crystals, our DFT code and VASP agreed within 0.05 eV on a centre and 1 point on a share nine times in ten, but another choice of orbitals often changes a share by 10 to 60% of itself, and typically moves a centre by 0.1 eV, or by 0.3 for an early metal's d and 0.7 for a metal's p."}, "notes": ["Our DFT code projects the states on free atoms' orbitals, made orthogonal by Löwdin's method, and our own script averages over energy, so counts and shares are approximate.", "The values leave out spin–orbit coupling.", "The remaining notes are on the crystal's structure and ground state.", "r²SCAN puts Eu's filled 4f levels too high, which narrows the gap of a compound of divalent Eu or closes it, and its volume can be 5% too small.", "r²SCAN can choose the wrong magnetic order in a metal."], "values": {"filled_shells": null, "shares_at_the_fermi_level_percent": null}, "structure": {"cell": {"a": 4.311, "c": 8.56}, "sites": [["Eu", "1a", 0, 0, 0], ["Au", "1b", 0, 0, 0.5], ["Al", "2h", 0.5, 0.5, 0.1482], ["Al", "4i", 0, 0.5, 0.3278]], "relaxed_in": "r²SCAN", "starting_structure": "a calculated one from the Alexandria database"}, "ground_state": {"method": "r²SCAN", "program": "our DFT code", "energy_above_hull_meV_per_atom": 4, "magnetic_order": "antiferromagnetic"}, "notes_on_the_results": {"notes": ["A run for this analysis departs from the ground state's: a moment differs by 13.70 μB. So one of the two isn't converged, or they are in different states. For that reason its figures, which follow, don't count as the crystal's values. Filled states per atom, of the shells that this analysis covers, with their centre, and in brackets their mean energies around the 10% and the 90% mark: Eu 5d, 1.8 electrons at −2.98 eV (−7.11 to −0.63); Eu 4f, 6.8 electrons at −0.54 eV (−0.71 to −0.40); Au 5d, 9.5 electrons at −6.61 eV (−7.57 to −5.17); Al 3p, 2.2 electrons at −3.57 eV (−7.77 to −0.96). Energies are from the Fermi level, and states are counted down to −12 eV, or −17 for Eu 5d and Al 3p. A shell may have gaps between its marks, and a little weight in a distant band can pull either one far out. The d shell of Eu is wide enough to take in part of its neighbours' states, so its count can be too high.", "A run for this analysis departs from the ground state's: a moment differs by 13.70 μB. So one of the two isn't converged, or they are in different states. For that reason its figures, which follow, don't count as the crystal's values. States at the Fermi level, per eV and per atom of each element: Eu 5d 0.218, Eu 4f 0.407, Au 5d 0.022 and Al 3p 0.174. So the states there are 11% Eu 5d, 20% Eu 4f, 1% Au 5d, 52% Al 3p and 15% in other orbitals. The d shell of Eu is wide enough to take in part of its neighbours' states, so its share can be too high. All the states, of both spins, per eV and atom: 0.249 at the Fermi level. Below it they average 0.329 over 0.3 eV and 0.845 over 1.5 eV, and above it 0.218 and 0.384. Within 1.5 eV of the Fermi level, and averaged over about 0.1 eV, that density is highest (3.56) at −0.55 eV, and stays above half of that from −0.68 to −0.43 eV. It is lowest (0.17) at +0.35 eV."]}, "run_times": {"this_property": ["Our DFT code, r²SCAN single point with density of states, 2 runs (16 atoms, 968-point k-mesh for the density of states, spin-polarised): 3.9 min (144 k-points) and 17 min (567 k-points) on 16 vCPUs (Intel Xeon)."]}}